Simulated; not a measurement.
{"formula": "Na2CeBiS4", "space_group": "P2/m", "property": "electric field gradients and quadrupole couplings", "method": {"name": "r²SCAN", "program": "dft", "known_error": "In our tests on 74 crystals, none a known magnet or with a U, 83 quadrupole couplings lay typically 10% from the measured ones, but small ones can be far off, and in four salts with nearly degenerate d orbitals Fe's Mössbauer splittings were mostly 1.6 to 3 times too large."}, "notes": ["The gradients are for atoms at rest. Vzz is the tensor's principal value of largest size. A coupling is the size of eQVzz/h, for the isotope's tabulated quadrupole moment Q (Stone, IAEA, INDC(NDS)-0833, 2021, and for Bi arXiv:2503.19488). A site's number counts its element's sites in the structure's order. The gradients are calculated with harder PAW data than usual, which can change the gradients at elements other than Bi by about a tenth.", "Spin–orbit coupling is left out, which can move the gradients at and beside Ce and Bi. In our tests it moved some heavy elements' by next to nothing, and Bi's in Bi₂Se₃ by over half.", "The gradients are those of the magnetic state, whose order, uneven filling of the orbitals or slight distortion can give a site a gradient or an asymmetry that the structure's symmetry forbids. Where it makes a site's atoms differ, the largest is given. An NQR line leaves out the hyperfine field of that order, which would split it.", "The remaining notes are on the crystal's structure and ground state.", "r²SCAN leaves the 4f electron of trivalent Ce at the Fermi level, which can make an insulator a metal. A partly filled 4f shell has several states in r²SCAN, and a calculation can end in one that is up to 0.1 eV per atom above the lowest.", "The ground state's two gaps alone don't show whether spin–orbit coupling has inverted the bands.", "Beside the open 4f shell of trivalent Ce, Eu or Yb, the gap in r²SCAN usually opens at the 4f levels, and was 4 to 8 times too narrow in our tests on five oxides.", "With spin–orbit coupling a gap in r²SCAN is usually too narrow, unless the bands are inverted, so it needn't be nearer the real one than the gap without.", "r²SCAN can choose the wrong magnetic order, or give one to a crystal that really has none."], "caution": "The crystal's structure or ground state is in some doubt; see the notes after the results.", "structure": {"cell": {"a": 7.115, "b": 4.111, "c": 7.081, "beta": 109.54}, "sites": [["Na", "1a", 0, 0, 0], ["Na", "1e", 0.5, 0.5, 0], ["Ce", "1f", 0, 0.5, 0.5], ["Bi", "1g", 0.5, 0, 0.5], ["S", "2m", 0.2477, 0, 0.7363], ["S", "2n", 0.2561, 0.5, 0.2624]], "relaxed_in": "r²SCAN", "starting_structure": "a calculated one from the Alexandria database"}, "values": {"sites": {"Na1": {"Vzz_1e21_V_per_m2": -0.041, "asymmetry": 0.75, "isotope": "23Na", "quadrupole_coupling_size_MHz": 0.102, "highest_NQR_line_MHz": 0.055}, "Na2": {"Vzz_1e21_V_per_m2": -0.06, "asymmetry": 0.32, "isotope": "23Na", "quadrupole_coupling_size_MHz": 0.15, "highest_NQR_line_MHz": 0.076}, "Ce": {"Vzz_1e21_V_per_m2": null}, "Bi": {"Vzz_1e21_V_per_m2": 2.39, "asymmetry": 0.31, "Vzz_axis": "at 56° to its shortest bond (to S)", "isotope": "209Bi", "quadrupole_coupling_size_MHz": 24.4, "highest_NQR_line_MHz": 4.03}, "S1": {"Vzz_1e21_V_per_m2": 6.4, "asymmetry": 0.04, "isotope": "33S", "quadrupole_coupling_size_MHz": 10.7, "highest_NQR_line_MHz": 5.37}, "S2": {"Vzz_1e21_V_per_m2": -6.58, "asymmetry": 0.18, "isotope": "33S", "quadrupole_coupling_size_MHz": 11.0, "highest_NQR_line_MHz": 5.55}}}, "ground_state": {"method": "r²SCAN", "program": "dft", "energy_above_hull_meV_per_atom": 0, "magnetic_order": "ferromagnetic", "kind_of_order_is_decided_in_this_method": false}, "notes_on_the_results": {"notes": ["In 10²¹ V/m², Vzz comes out as +3.5 (asymmetry 0.13) at Ce. That isn't given as a value, since the f shell may be partly filled, and this calculation can't be relied on for which of its orbitals are filled.", "By Löwdin's projections, Bi's p orbital along the axis of Vzz holds 0.69 electrons, and the two across it 0.71 each on average. These counts move charge from anions to cations, so they compare only between sites with like neighbours, and to about 0.03 electron. In our tests an imbalance of under 0.2 electron followed the gradient poorly.", "The remaining notes are on the crystal's structure and ground state.", "The magnetic order is undecided, since the lowest states are too close to rank with confidence."]}, "run_times": {"this_property": ["r²SCAN single point with electric field gradients (8 atoms, 240 k-points, spin-polarised, 800 eV cutoff): 73 s on 16 vCPUs (Intel Xeon).", "r²SCAN single point (8 atoms, 240 k-points, spin-polarised): 38 s on 16 vCPUs (Intel Xeon).", "Together these used 30 vCPU-minutes."]}}